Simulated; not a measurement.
{"formula": "CaLaFe2O6", "space_group": "P2_1/m", "property": "magnetic ground state among collinear orders", "method": {"name": "r²SCAN+U (U = 2.5 eV on Fe)", "program": "dft", "known_error": "On oxides and halides with a U in our tests, it told rightly whether a magnet has a net moment or is an antiferromagnet in 158 of 184, missed measured ordered moments by 0.3 μB on average, and gave an order to 10 of 11 that really have none. Its competing phases and elements may have used any of our builds. Put on one zero, their energies agreed within 0.13 meV per atom in nine of ten, but about one magnetic run in fifty ended in another state."}, "notes": ["The moments are spins alone, and a site's is that within a sphere whose radius is about 0.4 of its atom's shortest bond.", "A label such as Fe1 counts that element's sites, in the structure's order.", "The polarisation is averaged over about 0.1 eV."], "caution": "Some of these results are doubtful; see the notes after them.", "values": {"magnetic_order": "ferrimagnetic", "kind_of_order_is_decided_in_this_method": true, "net_moment_μB_per_formula_unit": 4.0, "magnetisation_T": 0.4, "site_moments_μB": {"Fe1": [3.69, -3.89], "Fe2": [3.8, 3.32], "O1": 0.06, "O3": [0.07, -0.01], "O4": [0.07, -0.01]}, "spin_polarisation_at_fermi_level_percent": 95, "whole_band_gap_of_the_insulating_spin_eV": 0.98, "list_of_orders": [{"order": "spins opposed in none of the Fe1–Fe2 pairs at 3.86 Å, half of the Fe1–Fe1 pairs at 3.88 Å, half of the Fe2–Fe2 pairs at 3.88 Å and none of the Fe1–Fe1 pairs at 5.45 Å", "energy_meV_per_magnetic_atom": -2.4}, {"order": "parallel spins", "energy_meV_per_magnetic_atom": 0}, {"order": "spins opposed in none of the Fe1–Fe2 pairs at 3.86 Å, all of the Fe1–Fe1 pairs at 3.88 Å, all of the Fe2–Fe2 pairs at 3.88 Å and none of the Fe1–Fe1 pairs at 5.45 Å", "energy_meV_per_magnetic_atom": 4.5}, {"order": "the ground state's order (spins opposed in half of the Fe1–Fe2 pairs at 3.86 Å, all of the Fe1–Fe1 pairs at 3.88 Å, none of the Fe2–Fe2 pairs at 3.88 Å and none of the Fe1–Fe1 pairs at 5.45 Å)", "energy_meV_per_magnetic_atom": 23}, {"order": "spins opposed in all of the Fe1–Fe2 pairs at 3.86 Å, all of the Fe1–Fe1 pairs at 3.88 Å, all of the Fe2–Fe2 pairs at 3.88 Å and none of the Fe1–Fe1 pairs at 5.45 Å", "energy_meV_per_magnetic_atom": 141}]}, "structure": {"cell": {"a": 5.468, "b": 7.714, "c": 5.47, "beta": 90.18}, "sites": [["Ca", "2e", 0.0114, 0.25, 0.467], ["La", "2e", 0.4972, 0.25, 0.9742], ["Fe", "2a", 0, 0, 0], ["Fe", "2d", 0.5, 0, 0.5], ["O", "2e", 0.5767, 0.25, 0.4962], ["O", "2e", 0.938, 0.25, 0.0274], ["O", "4f", 0.2268, 0.0448, 0.7169], ["O", "4f", 0.2863, 0.0288, 0.2187]], "relaxed_in": "r²SCAN+U (U = 2.5 eV on Fe)", "starting_structure": "a calculated one from the Open Quantum Materials Database"}, "ground_state": {"method": "r²SCAN+U", "program": "dft", "energy_above_hull_meV_per_atom": 8}, "notes_on_the_results": {"notes": ["By their coarse meshes of k-points, the list's energies can be several meV off.", "Spins are opposed in all of the Fe1–Fe1 pairs at 3.86 Å and in none of the Fe2–Fe2 pairs at 3.86 Å. The pairs that O bridges at over 140° are Fe–O–Fe at 3.86 Å (155 to 160°), half opposed.", "This is the lowest state found from 28 collinear starts. The list's distances and energies, per Fe, are from rougher runs with fewer k-points, on the structure relaxed from parallel spins. With the two compared states relaxed and with the full k-points, this state lies 10.2 meV per Fe below parallel spins. The order that is lowest in the list ends 7.8 meV per Fe above this one. The list leaves out further states, from +9.0 up.", "In its magnetic order, a distortion strains the crystal by up to 0.3% and shifts atoms by up to 0.07 Å, which is averaged out in the structure that is given. Before that averaging, half of Fe2 has 6 O (2 at 1.90, 2 at 1.92 and 2 at 1.93 Å) and half has 6 O (2 at 1.95, 2 at 1.96 and 2 at 2.04 Å); half of Fe1 has 6 O (2 at 1.91, 2 at 1.99 and 2 at 2.04 Å) and half has 6 O (2 at 1.97, 2 at 2.00 and 2 at 2.02 Å).", "The electrons with a U may settle in several states, and this is the lowest that a search found in this cell.", "It is a half-metal, with its gap in the minority spin. The polarisation's average reaches an edge of that gap, so the polarisation isn't a half-metal's 100% in the other spin, and the crystal may only be near one.", "The crystal comes out as a metal with its U, which suits insulators: a U favours moments, and an order of charges or orbitals that would open a gap can be missed."]}}